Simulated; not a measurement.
{"film": "amorphous InGaZnO₄", "defect": "one added H", "method": "Plane-wave PAW DFT in VASP 6.6.1, with the potentials In_d, Ga_d_GW, Zn, O and H, at 450 eV, in a periodic amorphous cell of about 72 metal atoms, made self-consistent at the one k-point (¼, ¼, ¼). Each run begins with a rough one in PBEsol, which in a charged cell gives a BRMIX warning, as it starts from neutral atoms. Every run is a single point at a structure that r²SCAN relaxed in our DFT code, in a cell that a learned potential had quenched. A defect's structure is a minimum from a search about one site. It needn't be the lowest there, nor its charge the stable one. The cell has one defect for about 100 O, and a uniform background cancels any charge. Its O are matched to the perfect film's by the least movement, which also names any vacant site, and a distance from the defect is from the nearest of that site and its H. r²SCAN and LAK are meta-GGAs, and HSE06 is a screened hybrid. A quadrupole coupling, as NMR sees it, is C_Q = eQV_zz/h, where V_zz is the largest principal value in size of the electric field gradient at the nucleus, with the atoms at rest and no spin. η is that tensor's asymmetry, from 0 to 1, and near 1 the sign of C_Q means little. Q is 2.85783 for ²H, −25.58 for ¹⁷O, 772 for ¹¹⁵In, 107 for ⁷¹Ga and 122 for ⁶⁷Zn, in mb (Pyykkö, Mol. Phys. 116, 1328, 2018), the last good to 8%. The cores are frozen, so their polarisation is left out. The atoms described are any H, any hydroxyl's O, the nearest metal to any H on metal and, where electrons are trapped, the nearby metal or pair of metals whose spheres gain most s electrons in r²SCAN. Beside an H, those must also match the metals that hold the electrons in our DFT code. If that leaves no O or no metal, the most changed one is added, which is that within 4 Å whose 1s level the defect moves most, up or down. In, Ga and Zn count as bonded to O within 2.65, 2.35 and 2.5 Å, and to H within 2.45, 2.2 and 2.25, and H to O within 1.3.", "film's_making": "The film is modelled by 8 cubic, periodic and stoichiometric cells of 168 atoms, with no surface and no hydrogen of their own. A learned potential cooled each from a melt, at 10 K/ps from 1,900 to 700 K, at no pressure. r²SCAN relaxed the cells to zero pressure, though a cube keeps a shear stress of about 1 GPa, and aged them: it put a vacancy (neutral, and +2) or a proton at each O, or a hydride beside each metal atom, relaxed, undid that and relaxed again, and kept any form that was over 0.04 eV lower with no O–O or metal–metal bond. A wider search can still find lower ones. A sputtered or ALD film isn't made so, and its structure may differ.", "known_errors": "Against PySCF's r²SCAN with all electrons in 11 small molecules, the gradients at In, Ga and Zn were on average 10 to 12% too small with the usual potentials, and 2 to 4% with semicore ones, which free the next s and p shells. With either they were about 4% too small at O, and 3% too large at H. In four cells of amorphous InGaZnO₄, semicore potentials raised In's by 10%, Ga's by 9% and Zn's by 4%. No value here is corrected for that. In five defects' cells with the usual potentials, a cutoff of 600 eV or four k-points moved an element's in r²SCAN by under 1% on average. No larger cell was tried, and no second code has repeated a film.", "lab_check": "Against seven measured couplings of Zn, Ga and O in crystalline oxides and hydroxides, r²SCAN's median miss was 20%, which misses our bar of 15%, LAK's 20% and HSE06's 18%. r²SCAN's were 20 to 26% too small at three Ga, 43% at the one Zn, and up to 17% too large at three O. With semicore potentials, which we tried afterwards, its median miss was 18%. We found none at In or H, or in a film.", "series": "Quadrupole couplings: added H atoms in amorphous InGaZnO₄", "cell": {"name": "cell 4, site 162", "atoms_with_no_defect": "In24 Ga24 Zn24 O96", "side_Å": 12.96, "film's_density_g/cm³": 5.84}, "charge": "−1", "hydrogen_is": "H on metal", "atoms_within_4_Å_of_the_defect_or_described_below,_by_their_numbers_in_this_cell,_xyz_in_Å": "H 168: 0.00 0.00 0.00; Ga 27: -1.46 0.49 -0.84; In 12: 0.54 -1.50 1.20; Zn 57: -0.13 1.62 1.66; O 95: -0.65 -0.52 -2.26; O 159: -1.98 1.21 0.97; O 74: -0.26 -0.13 2.57; O 101: 1.22 -2.26 -0.58; O 160: 1.22 2.31 0.45; O 162: -2.19 -1.73 0.57; Ga 28: -0.13 -2.20 -1.84; O 114: -1.62 2.33 -1.22; In 19: 2.93 1.35 -0.31; O 152: 2.14 1.39 -2.26; In 6: -2.44 -0.44 2.37; O 112: -3.16 -0.08 -1.43; Ga 29: 0.57 3.71 -0.54; O 78: -0.40 -3.18 2.06; O 129: 2.16 -1.69 2.66; O 93: 3.66 -0.49 -1.02; Ga 26: -3.55 -1.70 -0.68", "about_this_form": ["A wider search in r²SCAN has since found a lower form at this site and charge.", "This form came from a search for H on metal, which usually isn't the lowest at this charge: in r²SCAN a hydroxyl beside a metal–metal bond is often lower.", "The film doesn't go back once this defect is undone, so its changes include a lasting rearrangement."], "nuclei": [{"nucleus": "²H of atom 168", "is": "an H on metal", "neighbours_(and_how_many_O_each_metal_has)": "Ga at 1.75 Å (4 O), In at 2.00 Å (4 O); nearest O at 2.41 and 2.52 Å", "C_Q_MHz": {"r²SCAN": 0.051, "LAK": 0.053, "HSE06": 0.054}, "η": {"r²SCAN": 0.13, "LAK": 0.14, "HSE06": 0.14}}, {"nucleus": "¹⁷O of atom 78", "is": "the most changed O within 4 Å", "neighbours_(and_how_many_O_each_metal_has)": "Ga at 1.81 Å (4 O), Zn at 1.97 Å (5 O), In at 2.10 Å (4 O)", "from_the_defect_Å": 3.81, "in_the_perfect_film": "Ga at 1.85 Å (4 O), Zn at 2.05 Å (5 O), In at 2.16 Å (5 O), Zn at 2.23 Å (4 O)", "moved_from_there_Å": 0.43, "in_the_perfect_film_in_r²SCAN": {"C_Q_MHz": 2.26, "η": 0.77}, "C_Q_MHz": {"r²SCAN": 5.2, "LAK": 4.94, "HSE06": 5.32}, "η": {"r²SCAN": 0.47, "LAK": 0.47, "HSE06": 0.49}}, {"nucleus": "⁷¹Ga of atom 27", "is": "the nearest metal to an H on metal", "neighbours": "O at 1.89, 1.89, 1.92 and 2.01 Å; H at 1.75 Å; nearest metal Ga at 2.95 Å", "from_the_defect_Å": 1.75, "in_the_perfect_film": "O at 1.84, 1.85, 1.86 and 1.90 Å; nearest metal Ga at 2.91 Å", "moved_from_there_Å": 0.24, "in_the_perfect_film_in_r²SCAN": {"C_Q_MHz": -19.3, "η": 0.59}, "C_Q_MHz": {"r²SCAN": 16.0, "LAK": 16.1, "HSE06": 16.4}, "η": {"r²SCAN": 0.21, "LAK": 0.21, "HSE06": 0.25}}], "other_atoms_within_4_Å": {"columns": "the atom (and its neighbours), its distance from the defect in Å, C_Q in MHz in the perfect film in r²SCAN, the same here in r²SCAN, LAK and HSE06, and η here in r²SCAN", "rows": ["In 12 (4 O and 1 H, was 5 O) 2.00 -253 286 282 300 0.86", "Zn 57 (4 O) 2.33 16.7 -17.4 -17.7 -18.0 0.40", "O 95 (Ga2Zn) 2.41 6.09 5.95 5.52 6.12 0.11", "O 159 (InGa2Zn) 2.52 -2.45 -1.21 -1.14 -1.33 0.93", "O 74 (In2Zn2) 2.58 -1.96 1.03 1.02 1.05 0.18", "O 101 (InGaZn) 2.63 4.89 5.33 4.98 5.52 0.35", "O 160 (InGaZn) 2.65 4.38 5.49 5.10 5.68 0.21", "O 162 (InGaZn) 2.85 -3.00 -3.31 -3.18 -3.44 0.86", "Ga 28 (4 O) 2.87 20.0 16.9 16.8 17.6 0.84", "O 114 (InGa2) 3.09 2.82 3.84 3.64 4.00 0.40", "In 19 (5 O) 3.24 107 200 198 212 0.33", "O 152 (In3) 3.41 4.75 4.73 4.23 5.05 0.45", "In 6 (6 O) 3.43 131 118 118 123 0.59", "O 112 (InGa2) 3.47 5.23 5.67 5.25 5.90 0.16", "Ga 29 (4 O) 3.80 14.6 17.3 17.4 -18.0 0.99", "O 129 (InGaZn2) 3.83 1.52 1.16 -1.03 1.31 0.82", "O 93 (In3) 3.83 4.75 4.71 4.32 4.95 0.26", "Ga 26 (4 O) 3.99 -12.4 -13.7 -13.7 -14.3 0.74"]}, "run_times": ["r²SCAN ground state, with core levels and field gradients, in VASP, 2 runs (168 to 169 atoms): 1,559 to 1,881 s each on 16 vCPUs (Intel Xeon).", "LAK ground state, with core levels and field gradients, in VASP (169 atoms): 540 s on 16 vCPUs (Intel Xeon).", "HSE06 ground state, with core levels and field gradients, in VASP (169 atoms): 1,914 s on 16 vCPUs (Intel Xeon)."]}